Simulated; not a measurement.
{"formula": "CaPdP2O7", "space_group": "Imma", "property": "Bader charges", "method": {"name": "r²SCAN, with Bader's analysis of the density", "program": "our DFT code", "known_error": "In our tests on over 100 crystals, our DFT code's and VASP's mean charges of an element differed by 0.01 e in the median, and by about 0.3 e at most, in perchlorates, where our DFT code's match a calculation with all the electrons."}, "notes": ["Sites are numbered by element in the order of the structure's list, and are given only where an element's atoms differ by 0.05 e or more.", "A Bader charge is not an oxidation state: in a salt it's usually smaller, and in an alloy it also counts how the atoms share the space.", "Our own script averages the atoms' charges, and gives any maximum of the density on a bond between two like atoms of a non-metal or metalloid to those atoms."], "caution": "The crystal's structure or ground state is in some doubt; see the notes after the results.", "structure": {"cell": {"a": 5.873, "b": 12.964, "c": 7.26}, "sites": [["Ca", "4a", 0, 0, 0], ["Pd", "4c", 0.25, 0.25, 0.25], ["P", "8h", 0, 0.1398, 0.5616], ["O", "4e", 0, 0.25, 0.6632], ["O", "8h", 0, 0.0574, 0.703], ["O", "16j", 0.2192, 0.1374, 0.4434]], "relaxed_in": "r²SCAN", "starting_structure": "a calculated one from the Materials Project"}, "values": {"mean_charges_e": {"Ca": 1.71, "Pd": 0.94, "P": 3.87, "O": -1.48}, "charges_of_unlike_sites_e": {"O1": -1.6, "O2": -1.55, "O3": -1.42}, "mean_basin_volumes_Å3": {"Ca": 12.5, "Pd": 15.6, "P": 2.8, "O": 14.9}}, "ground_state": {"method": "r²SCAN", "program": "our DFT code", "energy_above_hull_meV_per_atom": 0, "magnetic_order": "none"}, "notes_on_the_results": {"notes": ["The remaining notes are on the crystal's structure and ground state.", "The crystal's relaxation began in space group Pnma with 44 atoms in the primitive cell, and ended within 0.03 Å of the higher symmetry of space group Imma.", "In our tests on compounds of Rh, Ir, Pd, Pt or Au with oxygen or a halogen, so narrow a gap in r²SCAN was typically 45 to 65% narrower than HSE06's, which may itself be too wide."]}, "run_times": {"this_property": ["Our DFT code, r²SCAN single point with Bader charges (22 atoms, 135 k-points): 19 s on 4 vCPUs (AMD EPYC)."]}}